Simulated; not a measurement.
{"series": "Pd through openings in monolayer 1T-HfSe₂", "what_changes": "the opening", "about": "These values are gathered from the members' own records, and the series may have further members that aren't given here. A pair of members is compared in the methods that have both. The methods disagree on it if two put it in opposite orders, each by more than any stated margin, and it's otherwise too close to tell if one is within that margin. Signs are counted likewise. A percentage is null where the mean size is within the margin. Agreement between methods doesn't show that they're right.", "quantities": [{"quantity": "the barrier for one neutral atom to pass through, from where it lands on the upper face (0 where it falls into the opening; a low one can hide a deep trap, as it leaves out the energy to get away), in eV", "methods_and_checks": ["Plane-wave PAW DFT in our DFT code, on a neutral, free-standing sheet. r²SCAN+rVV10 (in TaS₂ and NbS₂, rev-vdW-DF2) relaxed the minima and paths, which the learned potential PET-MAD-S 1.6 proposed, and the other functionals are single points at its structures. The barriers are unchecked, as we found no measured one for a metal's passage through a known opening. Against related measurements, mostly on supported sheets or bulk crystals, r²SCAN+rVV10 missed two of our marks. Taking a top under the free atom's energy plus 0.3 eV as passable, it gave 4 of 5 reported outcomes (3 of them inferred with DFT's help), but not the only one that was blocked, Au at bilayer silica. For K on graphene it gave a binding 46% (0.46 eV) stronger, and a height just over 7% lower, than those on graphite, against marks of 25% and 7%. It met our marks on 6 bond lengths in graphene's holes (1.2% off on average; 4 are EXAFS fits of N-doped carbon powders) and on adatoms' sites and magnetism (5 of 6 right, but not Co's site). The search can miss a lower path or minimum. A second one, with other random starts and twice the effort, moved 5 of 58 random cases' barriers by over 0.1 eV: one down by 0.4 eV (53%), and four up by 8 to 14%. Another learned potential led DFT to a barrier over 0.1 eV lower in 2 of 27 (by 4 to 5%), and to such a deeper minimum in 1 of 28 (by 7% of its binding). Cells about twice as large moved 10 barriers by 0.05 eV on average (1.5% of their mean, but 45% of the smallest), and their binding energies by up to 7%, though the cases that depend most on the k-mesh weren't among them. In 4 cases VASP, on the same structures, differed by up to 0.02 eV in the barrier (at most 8%) and up to 0.13 eV in the binding energy (29% of that one)."], "members": [{"member": "no defect", "note": "The finer k-mesh moved r²SCAN+rVV10's barrier from 1.60 to 2.02 eV, so it probably depends on the cell's size too.", "r²SCAN+rVV10": 2.02, "HSE06+rVV10": 2.17, "rev-vdW-DF2": 1.73, "RPBE": 1.85}, {"member": "one Se vacancy in the upper face", "r²SCAN+rVV10": 1.99, "HSE06+rVV10": 1.88, "rev-vdW-DF2": 1.7, "RPBE": 1.86}, {"member": "two Se vacancies, one in each face and as close as they can be", "note": "In r²SCAN+rVV10 the opening holds the atom 1.9 eV more tightly than the perfect sheet does, so getting away costs more than passing. ", "r²SCAN+rVV10": 0.96, "HSE06+rVV10": 0.97, "rev-vdW-DF2": 0.9, "RPBE": 1.09}], "agreement": {"margin": 0.1, "all methods": {"on_each_member's_sign": {"agree": 3, "disagree": 0}, "on_each_pair's_order": {"agree": 2, "disagree": 0, "too_close_to_tell": 1}}, "HSE06+rVV10 against r²SCAN+rVV10": {"on_each_member's_sign": {"agree": 3, "disagree": 0}, "on_each_pair's_order": {"agree": 2, "disagree": 0, "too_close_to_tell": 1}, "mean_difference": 0.0167, "mean_absolute_difference_as_percent_of_the_mean_size": 5.4, "mean_absolute_difference_in_changes_between_members_as_percent_of_their_mean_size": 24.5}, "rev-vdW-DF2 against r²SCAN+rVV10": {"on_each_member's_sign": {"agree": 3, "disagree": 0}, "on_each_pair's_order": {"agree": 2, "disagree": 0, "too_close_to_tell": 1}, "mean_difference": -0.213, "mean_absolute_difference_as_percent_of_the_mean_size": 12.9, "mean_absolute_difference_in_changes_between_members_as_percent_of_their_mean_size": 21.7}, "RPBE against r²SCAN+rVV10": {"on_each_member's_sign": {"agree": 3, "disagree": 0}, "on_each_pair's_order": {"agree": 2, "disagree": 0, "too_close_to_tell": 1}, "mean_difference": -0.0567, "mean_absolute_difference_as_percent_of_the_mean_size": 8.7, "mean_absolute_difference_in_changes_between_members_as_percent_of_their_mean_size": 28.3}}}, {"quantity": "the atom's binding energy in the deepest minimum that was found at the opening with the sheet's atoms in their places, from the free atom (positive where it binds), in eV", "methods_and_checks": ["Plane-wave PAW DFT in our DFT code, on a neutral, free-standing sheet. r²SCAN+rVV10 (in TaS₂ and NbS₂, rev-vdW-DF2) relaxed the minima and paths, which the learned potential PET-MAD-S 1.6 proposed, and the other functionals are single points at its structures. The barriers are unchecked, as we found no measured one for a metal's passage through a known opening. Against related measurements, mostly on supported sheets or bulk crystals, r²SCAN+rVV10 missed two of our marks. Taking a top under the free atom's energy plus 0.3 eV as passable, it gave 4 of 5 reported outcomes (3 of them inferred with DFT's help), but not the only one that was blocked, Au at bilayer silica. For K on graphene it gave a binding 46% (0.46 eV) stronger, and a height just over 7% lower, than those on graphite, against marks of 25% and 7%. It met our marks on 6 bond lengths in graphene's holes (1.2% off on average; 4 are EXAFS fits of N-doped carbon powders) and on adatoms' sites and magnetism (5 of 6 right, but not Co's site). The search can miss a lower path or minimum. A second one, with other random starts and twice the effort, moved 5 of 58 random cases' barriers by over 0.1 eV: one down by 0.4 eV (53%), and four up by 8 to 14%. Another learned potential led DFT to a barrier over 0.1 eV lower in 2 of 27 (by 4 to 5%), and to such a deeper minimum in 1 of 28 (by 7% of its binding). Cells about twice as large moved 10 barriers by 0.05 eV on average (1.5% of their mean, but 45% of the smallest), and their binding energies by up to 7%, though the cases that depend most on the k-mesh weren't among them. In 4 cases VASP, on the same structures, differed by up to 0.02 eV in the barrier (at most 8%) and up to 0.13 eV in the binding energy (29% of that one)."], "members": [{"member": "no defect", "note": "The finer k-mesh moved r²SCAN+rVV10's barrier from 1.60 to 2.02 eV, so it probably depends on the cell's size too.", "r²SCAN+rVV10": 3.61, "HSE06+rVV10": 3.25, "rev-vdW-DF2": 3.37, "RPBE": 2.47}, {"member": "one Se vacancy in the upper face", "r²SCAN+rVV10": 5.4, "HSE06+rVV10": 4.86, "rev-vdW-DF2": 4.79, "RPBE": 3.89}, {"member": "two Se vacancies, one in each face and as close as they can be", "r²SCAN+rVV10": 5.53, "HSE06+rVV10": 4.95, "rev-vdW-DF2": 5.1, "RPBE": 4.18}], "agreement": {"margin": 0.1, "all methods": {"on_each_member's_sign": {"agree": 3, "disagree": 0}, "on_each_pair's_order": {"agree": 2, "disagree": 0, "too_close_to_tell": 1}}, "HSE06+rVV10 against r²SCAN+rVV10": {"on_each_member's_sign": {"agree": 3, "disagree": 0}, "on_each_pair's_order": {"agree": 2, "disagree": 0, "too_close_to_tell": 1}, "mean_difference": -0.493, "mean_absolute_difference_as_percent_of_the_mean_size": 10.2, "mean_absolute_difference_in_changes_between_members_as_percent_of_their_mean_size": 11.5}, "rev-vdW-DF2 against r²SCAN+rVV10": {"on_each_member's_sign": {"agree": 3, "disagree": 0}, "on_each_pair's_order": {"agree": 3, "disagree": 0}, "mean_difference": -0.427, "mean_absolute_difference_as_percent_of_the_mean_size": 8.8, "mean_absolute_difference_in_changes_between_members_as_percent_of_their_mean_size": 19.3}, "RPBE against r²SCAN+rVV10": {"on_each_member's_sign": {"agree": 3, "disagree": 0}, "on_each_pair's_order": {"agree": 3, "disagree": 0}, "mean_difference": -1.33, "mean_absolute_difference_as_percent_of_the_mean_size": 27.5, "mean_absolute_difference_in_changes_between_members_as_percent_of_their_mean_size": 19.3}}}]}